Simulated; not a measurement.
{"formula": "Ni2RuRh2", "space_group": "P-3m1", "property": "plasma frequency and Fermi velocity", "method": {"name": "r²SCAN", "program": "The DFT code and BoltzTraP2 26.3.1", "known_error": "In our tests on 28 metals, its plasma frequencies missed the measured ones by 13% in the median and were mostly too high, most of all in the magnets Fe and FeSn, at 1.7 and 2.6 times the measured."}, "notes": ["BoltzTraP2 interpolated the bands from 3852 irreducible k-points. The sums over the Fermi surface are at 300 K, without spin–orbit coupling. The plasma frequency is Drude's, unscreened. All electrons are taken to have one mean free path λ, which isn't calculated. Correlations that make electrons heavier are left out.", "These are the figures of the magnetic order that is given, and can change much with that order.", "The remaining notes are on the crystal's structure and ground state.", "r²SCAN can give a metal moments that are too large, or that the real one lacks, and can choose the wrong order."], "structure": {"cell": {"a": 2.638, "c": 10.491}, "sites": [["Ni", "2d", "1/3", "2/3", 0.4082], ["Ru", "1a", 0, 0, 0], ["Rh", "2d", "1/3", "2/3", 0.7927]], "relaxed_in": "r²SCAN", "starting_structure": "a calculated one from the Alexandria database"}, "values": {"plasma_frequency_eV": 5.93, "rms_fermi_velocity_1e5_m_per_s": 3.47, "resistivity_times_mean_free_path_1e-16_ohm_m2": 5.41, "lowest_plasma_frequency_eV": 3.9, "highest_plasma_frequency_eV": 6.72, "resistivity_times_mean_free_path_along_best_axis_1e-16_ohm_m2": 4.2, "resistivity_times_mean_free_path_along_worst_axis_1e-16_ohm_m2": 12.8}, "ground_state": {"method": "r²SCAN", "program": "dft", "energy_above_hull_meV_per_atom": 98, "magnetic_order": "antiferromagnetic"}, "notes_on_the_results": {"notes": ["The plasma frequency is 6.72 eV in the ab plane and 3.90 along c, with a root mean square of 5.93. On their own k-mesh, these sums have 1.42 states per eV and atom at the Fermi level.", "The resistivity times λ is 4.20 × 10⁻¹⁶ Ω m² in the ab plane and 12.8 along c, with a harmonic mean of 5.41."]}, "run_times": {"this_property": ["r²SCAN single point with band energies, 22 runs (10 atoms, 900 k-points, spin-polarised): from 21 s (bands at 92 k-points) to 70 s (bands at 385 k-points) on 16 vCPUs, summing to 15 min.", "BoltzTraP2, band interpolation and Boltzmann transport, 4 runs (10 atoms, 40 bands): from 26 s (92 irreducible k-points) to 58 s (1,500 irreducible k-points) on 4 vCPUs (AMD EPYC), summing to 2.4 min.", "BoltzTraP2, band interpolation and Boltzmann transport (10 atoms, 42 bands, 3,852 irreducible k-points): 81 s on 32 vCPUs (Intel Xeon).", "Together these used 5.0 vCPU-hours."]}}